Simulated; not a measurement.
{"formula": "Ba3Bi2O7", "space_group": "I4/mmm", "property": "surface energy and work function", "of": {"face": "(1 0 3)", "termination": "half a plane of O, with Ba at 0.22 Å beneath it as cut"}, "method": {"name": "r²SCAN on a slab", "program": "dft", "known_error": "In our r²SCAN tests, work functions were 0.2 eV too low on average and up to 0.7 (37 faces of 16 crystals), and five elements' mean surface energies within 21% of measurement; compounds' are untested."}, "notes": ["The surface stress is rough: in our test on one face of a metal, it went from 0.8 to 1.9 N/m with the mesh and the thickness.", "The cut leaves half of one plane on each side, and a face that ends in a whole plane can have very different values.", "The cut breaks 24.8 Ba–O (2.92 to 3.11 Å) and 5.3 Bi–O (2.19 to 2.22 Å) bonds per nm², for the two new faces together.", "The slab is bare and stoichiometric. A learned potential (PET-OMat) chose its cut and starting positions, from which r²SCAN relaxed it, with its middle held. A reconstruction may have been missed, and no other thickness was tried.", "The values leave out spin–orbit coupling."], "caution": "Some of these results are doubtful; see the notes after them.", "values": {"surface_energy_J_per_m2": 0.71, "work_function_eV": 3.33, "tensile_surface_stress_averaged_over_directions_N_per_m": 0.7, "outer_atoms_move_out_from_slab_middle_A": {"O": -0.61}}, "structure": {"cell": {"a": 4.376, "c": 22.163}, "sites": [["Ba", "2a", 0, 0, 0], ["Ba", "4e", 0, 0, 0.186], ["Bi", "4e", 0, 0, 0.3998], ["O", "2b", 0, 0, 0.5], ["O", "4e", 0, 0, 0.3006], ["O", "8g", 0, 0.5, 0.0987]], "relaxed_in": "r²SCAN", "starting_structure": "a calculated one from the Alexandria database", "slab": {"atoms": 72, "thickness_A": 11.3, "surface_cell": {"a": 8.75, "b": 13.06, "gamma": 99.6}}}, "ground_state": {"method": "r²SCAN", "program": "dft", "energy_above_hull_meV_per_atom": 21, "magnetic_order": "none"}, "notes_on_the_results": {"notes": ["Relaxed in a learned potential, the crystal itself gains a little by distorting, which may have lowered this surface energy by up to 0.05 J/m².", "The slab has a gap of 0.11 eV, at whose middle the Fermi level is taken.", "Another cut of this face gives 0.76 J/m², as the mean of its two sides.", "Another cut of this face gives 0.72 J/m², as the mean of its two sides.", "The remaining notes are on the crystal's structure and ground state.", "The crystal lies 21 meV per atom above another structure of this formula, one built by analogy with a form of Ba₃Sn₂O₇, in space group P2_1/m.", "By the formula's charges, its Bi has a partly filled s shell, so in the real crystal those ions may split into two valences and open a gap. In our tests BaBiO₃, SrBiO₃ and BiO₂ were metals with one Bi site, but had gaps in lower forms with two."]}, "run_times": {"this_property": ["The learned potential PET-OMat, first guess at the structure, which DFT may not use (12 atoms): 8 s on 4 vCPUs (Intel Xeon).", "The learned potential PET-OMat, screening and relaxations of candidate slabs, 4 runs (at most 112 atoms): from 53 s (1 face) to 11 min (14 faces) on 16 vCPUs (AMD EPYC), summing to 16 min.", "r²SCAN relaxation in a fixed cell, 6 runs (cell with vacuum): from 10 s (12 atoms, 81 k-points, 3 steps) to 5.2 min (72 atoms, 15 k-points, 9 steps) on 16 vCPUs (AMD EPYC), summing to 15 min.", "r²SCAN single point (12 atoms, 169 k-points, cell with vacuum): 30 s on 4 vCPUs (AMD EPYC).", "r²SCAN single point, 9 runs: from 25 s (12 atoms, 1,014 k-points) to 4.1 min (72 atoms, 35 k-points, cell with vacuum) on 16 vCPUs (AMD EPYC), summing to 17 min.", "r²SCAN single point with band energies (72 atoms, 35 k-points, bands at 17 k-points, cell with vacuum): 3.4 min on 16 vCPUs (AMD EPYC).", "Together these used 14 vCPU-hours.", "These runs were for 6 cuts of its faces together."]}}